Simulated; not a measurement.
{"formula": "Ba3Al(BO3)3", "space_group": "R-3", "property": "point defect", "of": {"defect": "La on Ba's site"}, "method": {"name": "r²SCAN supercell at one k-point, searched from several starting structures in PBEsol, relaxed in VASP, given its energies by single points in our DFT code, corrected for its size, and set against HSE06's band edges", "program": "VASP 6.6.1 for the supercells' structures, with our DFT code for their energies, our DFT code for the band edges and the permittivity, and pydefect 0.10.1 for the correction", "known_error": "Twenty donors' levels were 0.15 eV from measured ones on average, but the seven deeper than 0.1 eV were 0.4 off and the worst 1.4; formation energies were 0.5 eV off for Schottky and Frenkel pairs, nearly all in halides, and a like calculation of neutral oxygen vacancies was 0.8 eV off. All those tests but the oxygen vacancies' had VASP's energies for the supercells, and not our DFT code's. The cells weren't relaxed again in our DFT code, which would usually change the energies only slightly."}, "notes": ["Charges from +1 to −3 were calculated, in a supercell of 128 atoms whose images lie 12.6 Å apart. There, at one mean-value k-point, away from Γ, VASP relaxed 19 defect structures with PBEsol, and then, with r²SCAN, the best at each charge that the defect held. A relaxation stops, often at its first step in the second functional, once it is predicted to gain under 4 meV more in the first or 8 meV in the second, and that gain is counted. One that runs out of steps may have up to 50 meV left. The size correction (after Kumagai and Oba) uses a static permittivity of 10.1 to 10.5 by axis.", "Where La has a partly filled d or f shell, its levels are less sure, since r²SCAN misplaces such a shell.", "This La has its usual valence at a charge of +1, so at −2 the last electrons may be trapped on the host's atoms beside it. Only the nearest neighbours are listed, so longer bonds may be left out. HSE06 often makes so wide a gap too narrow, by a few tenths of an eV or, in the widest, by over 2 eV, so levels may lie further from one edge or both than is given, and one just inside the true gap may be missed. The edges' error also passes into the formation energies of charged states, and of those with a shallow or localised carrier.", "The remaining notes are on the crystal's structure and ground state.", "The gap in r²SCAN is typically 20 to 30% too narrow, by our tests."], "caution": "Some of these results are doubtful; see the notes after them.", "structure": {"cell": {"a": 12.593, "c": 9.005}, "sites": [["Ba", "18f", 0.0377, 0.4717, 0.3012], ["Al", "3a", 0, 0, 0], ["Al", "3b", 0, 0, 0.5], ["B", "18f", 0.051, 0.173, 0.2333], ["O", "18f", 0.0153, 0.2562, 0.1935], ["O", "18f", 0.0268, 0.8914, 0.1315], ["O", "18f", 0.044, 0.1422, 0.3821]], "relaxed_in": "r²SCAN", "starting_structure": "a guess, made by putting other elements into another crystal's structure, and relaxing or resizing it with learned potentials"}, "values": {"host_band_gap_eV": 6.34, "stable_charges": [1, 0], "further_charges_may_be_stable": true, "transition_levels": [{"charges": "+1/0", "above_valence_band_eV": null, "below_conduction_band_eV": null}], "formation_energy_with_fermi_level_at_valence_band_top_eV": {"+1": -2.94, "0": null}, "formation_energy_with_fermi_level_in_mid_gap_eV": 0.23, "growth_for_these_energies": {"favours_the_defect": "most", "chemical_potentials_from_elements_at_0_K_eV": {"La": -3.13, "Ba": -2.04}, "in_equilibrium_with": ["solid Ba₃(BO₃)₂ from our own calculations", "solid BaB₂O₄ from our own calculations", "solid BaB₆ from the Materials Project", "solid LaBO₃ from the Materials Project"]}, "unpaired_electrons": {"+1": 0, "0": 1}}, "ground_state": {"method": "r²SCAN", "program": "our DFT code", "energy_above_hull_meV_per_atom": 2, "magnetic_order": "none"}, "notes_on_the_results": {"notes": ["Aligned by the mean electrostatic potential, HSE06's valence-band top lies 0.86 eV below r²SCAN's, and its conduction-band bottom 0.23 eV above r²SCAN's, whose gap is 5.25 eV with the supercell's settings. Unless it is said below, a deep level stays put while those edges move, so its depth changes by that edge's shift.", "The formation energies and levels are from single points in our DFT code with r²SCAN, at the same k-point, on the structures that VASP relaxed: the perfect cell's and the defect's at charges of +1, 0, −1, −2 and −3. The elements' energies are our DFT code's too, as the chemical potentials are. The structures, the spins, the orbitals that decide which states count and the relaxation that follows a capture are VASP's. So are r²SCAN's own gap and band edges above.", "At a charge of +1, it has 9 O at 2.51 to 2.84 Å and 3 B at 2.88 to 3.11 Å, where Ba had 9 O at 2.72 to 2.96 Å and 3 B at 3.00 to 3.18 Å. At a charge of 0, with one unpaired electron and 50% of the atoms' spin on one La, it has 9 O at 2.57 to 3.08 Å and 3 B at 2.70 to 3.25 Å, where Ba had 9 O at 2.72 to 2.96 Å and 3 B at 3.00 to 3.18 Å. At a charge of −1, it has 3 B at 2.46 to 3.38 Å and 8 O at 2.51 to 2.98 Å, where Ba had 9 O at 2.72 to 2.96 Å and 3 B at 3.00 to 3.18 Å (of which 1 O is now 3.26 Å away), and lies 0.3 Å off the site. At a charge of −2, with one unpaired electron and 59% of the atoms' spin on one B and two Ba, it has 3 B at 2.49 to 3.37 Å and 8 O at 2.50 to 3.00 Å, where Ba had 9 O at 2.72 to 2.96 Å and 3 B at 3.00 to 3.18 Å (of which 1 O is now 3.24 Å away), and lies 0.3 Å off the site.", "These energies put the crystal 2 meV per atom above its competing phases of other formulas, which is within the functional's error, so it is taken as level with them, which narrows the chemical potentials' range or fixes them.", "The following capture's numbers are only for information, and aren't settled, since the energy of one of its two charges isn't. At a charge of 0 the defect can capture a hole from the valence-band top, which frees 5.18 eV. The atoms then move, by 3.3 amu^½ Å in mass-weighted distance, and give 1.60 eV to phonons, so the emission peaks at 3.58 eV. Of that relaxation, 0.38 eV is the correction for the cell's size, mostly for the ions' polarisation beyond it. The motion and its forces are only those within the cell. By the forces that set off that motion, the phonons' mean energy is 85 meV, and so the Huang–Rhys factor is 19. That makes the band 0.87 eV wide at half its height in the cold, and 0.90 eV at 300 K. The two states' parabolas cross 2.0 eV up, which is the classical barrier to capture without light. Any error in HSE06's gap passes into these energies.", "At a charge of −2 the last electron lies on the host, is repelled by the defect, and is bound by less than the conduction-band bottom moves from r²SCAN to HSE06, so that charge isn't counted. At a charge of 0 the electron settles on La, whose empty 4f levels r²SCAN puts too low, so that charge's energy and levels aren't settled. Whether a charge more negative than 0 is stable isn't known, since that turns on an energy that this method can't give.", "These numbers aren't settled, and are only for information. With the Fermi level at the valence-band top, the formation energy came out at 2.23 eV at a charge of 0, 7.83 eV at −1, 13.97 eV at −2 and 20.41 eV at −3. Counted from the valence-band top, the runs put the level (+1/0) at 5.17 eV, the level (0/−1) at 5.60 eV and the level (−1/−2) at 6.14 eV.", "O₂ is taken as no richer than at 1000 K and 1 bar, and all else is at 0 K. With the Fermi level less than 2.94 eV above the valence-band top its energy is below zero, so it would form until it had pushed the Fermi level back.", "Since r²SCAN puts La's 4f levels too low, the charge of 0 may not be stable at all."]}, "run_times": {"this_property": ["Our DFT code, r²SCAN single point (32 atoms, 3×3×3 k-mesh): 16 s on 4 vCPUs (AMD EPYC).", "Our DFT code, HSE06 single point with band energies (32 atoms, 3×3×3 k-mesh, bands at 1 k-point): 84 s on 16 vCPUs (AMD EPYC).", "Our DFT code, r²SCAN single point with band energies (32 atoms, 54 k-points, bands at 4 k-points): 10 s on 16 vCPUs (AMD EPYC).", "Our DFT code, r²SCAN DFPT Γ-point phonons, permittivity and Born charges with their ground state (32 atoms, 3×3×3 k-mesh, further k-points of its own for the field's response): 43 s on 16 vCPUs (AMD EPYC).", "pydefect, finite-size charge corrections, 22 runs: 2 to 4 s each on 4 vCPUs (AMD EPYC), summing to 52 s.", "Our DFT code, r²SCAN single point, 6 runs (128 atoms, 1 k-point): from 62 s (charged cell) to 2.0 min on 4 vCPUs (Intel Xeon), summing to 9.6 min.", "Its runs, timed or not, include those on the perfect crystal, and any on an element, but not those behind its hull of competing phases."]}}